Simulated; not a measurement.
{"material": "A free film of monoclinic (P2₁/c) ZrO2 with (001) faces, 6 layers of cations thick, in a 2×1 cell, at its crystal's own lattice, bare, doped with 1 × (1 Hf for Zr) in the cell", "series": ["A free film of ZrO2, 6 layers of cations thick, with 4 in each, at its crystal's own lattice, doped with 1 × (1 Hf for Zr) in the cell. What changes is the phase and its face.", "A free film of monoclinic (P2₁/c) ZrO2 with (001) faces, 6 layers of cations thick, in a 2×1 cell, at its crystal's own lattice, bare, doped with 1 × (a dopant's neutral group) in the cell. What changes is the dopant."], "method": "Plane-wave PAW DFT in VASP 6.6.1, with static nuclei and a 600 eV cutoff, on a neutral periodic film of Zr23HfO48 with 14 Å of vacuum and a dipole correction. It was cut from the crystal's r²SCAN+rVV10 structure (indexed on a cell of 5.130, 5.234 and 5.291 Å at 90.0°, 99.1° and 90.0°), with a face of 10.259 × 5.234 Å at 90.0°. Energies are on a 1×2 k-mesh that is shifted off Γ. Levels are on a 1×2 one with Γ, which can miss a band's edge, and so are HSE06's energies, as differences from r²SCAN+rVV10's. One-shot HSE06 is HSE06's energy and levels on r²SCAN+rVV10's orbitals, without self-consistency. There is no vibrational energy, substrate or electrode. The cell has 24 cation sites, 4 in each layer, so the dopants aren't dilute. At each depth the learned potential PET-MAD, with an electrostatic term of ours, searched their sites and surroundings, from the undoped film's r²SCAN+rVV10 structure. The dopants stay in the named layers of cations, or for an anion beside them, and anything that only balances their charge may lie about a layer further. The middle is only 2 layers under a face's, so it isn't the bulk. It is both central layers, which dopants may share, so the sign of the vacuum's step there can depend on which the search took. r²SCAN+rVV10 relaxed the lowest few, with every atom free and steps from PET-MAD, and the other functionals' values are single points on the lowest that keeps the phase, or failing that the lowest. For the solution energy the undoped film takes up 1 cation of monoclinic HfO2 and gives off 1 cation of monoclinic ZrO2. By our own mark, a doped film keeps its phase if the bonds of the half of its cations that lie furthest from the dopants are, as vectors, within 0.16 Å of the undoped film's on average.", "known_errors": ["r²SCAN+rVV10's segregation energies, against 4 estimated from annealed surfaces (Y in ZrO2 and Al2O3, Ca in MgO and Mg in Al2O3): 143% off on average (our mark is 50%), and 3 are too large in size; 4 of 4 have the right sign. This missed our marks. Their trends across dopants, and the solution energies, are unchecked.", "The crystals' ionisation energies in HSE06, one-shot or self-consistent, against 9 from photoemission on oxides and GaN: 7% off on average (our mark is 10%), and 3 are too large in size; the changes between them are 71% off (mark 50%), and 24 of 27 go the right way. This missed our marks.", "A search with twice the effort, from another seed, found a lower form, by over 0.05 eV a cell, in 3 of 35 of the dopants' depths that keep their phase. The largest gain was 1.05 eV a cell, or 70% of their mean solution energy.", "In PBEsol, Quantum ESPRESSO's energies for each area differ from VASP's by 1.1% on average, in 82 of our bare films.", "On average over the 319 of our bare ZrO2 films that had both, one-shot HSE06 differs from self-consistent HSE06 by 0.2% in the energy for each area, +0.05 eV (+0.6%) in the ionisation energy and +0.12 eV (+2.4%) in the gap.", "A dopant's own empty level may be further off. One-shot gaps are wider than self-consistent ones by 10% in TiO2, 32% in CeO2, and within 5% of them in our other compounds that had both.", "A doped film often has several nearly tied forms, and which is lowest can change the vacuum's step by 1 eV, or as much as its whole size."], "thickness_at_the_crystal's_density_nm": 1.57, "segregation_energy_eV_per_Hf": {"about": "The film's energy with the dopants there, over that with them in its middle.", "in the top layer": {"r²SCAN+rVV10": 0.07, "r²SCAN": 0.058, "PBEsol": 0.066, "LDA": 0.066, "one-shot HSE06": 0.043, "methods_agree_on_the_sign": "yes"}, "in the second layer": {"r²SCAN+rVV10": -0.026, "r²SCAN": -0.025, "PBEsol": -0.021, "LDA": -0.029, "one-shot HSE06": -0.023, "methods_agree_on_the_sign": "too close to tell"}}, "about_the_edges": "Against the vacuum beside each face. The film's own edges are its last filled and first empty levels, wherever in the film they lie.", "the_undoped_film's_own_edges_eV": {"r²SCAN+rVV10": {"top": {"ionisation_energy": 8.11, "electron_affinity": 3.84}, "bottom": {"ionisation_energy": 8.11, "electron_affinity": 3.84}, "gap": 4.27}, "one-shot HSE06": {"top": {"ionisation_energy": 8.86, "electron_affinity": 3.36}, "bottom": {"ionisation_energy": 8.87, "electron_affinity": 3.37}, "gap": 5.5}}, "about_the_sites": "Coordinations are Hoppe's effective ones, with their weighted bond lengths, and charges are Bader's.", "with_the_dopants": {"in the top layer": {"search": "PET-MAD relaxed 183 starts, of which 0 left the phase, and r²SCAN+rVV10 relaxed 3. Of PET-MAD's starts, 9 came from the forms that like dopants or hosts take. The others ended +0.02 and +0.05 eV from this one.", "r²SCAN+rVV10_change_in_the_bonds_far_from_them_A": 0.0, "that_change_in_each_layer_from_the_top_A": [0.03, 0.02, 0.0, 0.0, 0.0, 0.0], "solution_energy_eV_per_Hf": {"r²SCAN+rVV10": 0.094, "r²SCAN": 0.076, "PBEsol": 0.085, "LDA": 0.102, "one-shot HSE06": 0.063, "methods_agree_on_the_sign": "yes"}, "change_from_the_undoped_film_in_the_top's_vacuum_over_the_bottom's_eV": {"r²SCAN+rVV10": 0.04, "r²SCAN": 0.04, "PBEsol": 0.04, "LDA": 0.04}, "the_film's_own_edges_eV": {"r²SCAN+rVV10": {"top": {"ionisation_energy": 8.14, "electron_affinity": 3.88}, "bottom": {"ionisation_energy": 8.1, "electron_affinity": 3.84}, "gap": 4.26}, "one-shot HSE06": {"top": {"ionisation_energy": 8.89, "electron_affinity": 3.4}, "bottom": {"ionisation_energy": 8.85, "electron_affinity": 3.36}, "gap": 5.49}}, "r²SCAN+rVV10_sites": [{"what": "Hf", "depth_under_the_top_layer_A": 0.09, "coordination": 5.0, "bond_A": 2.043, "bader_charge_e": 2.57}]}, "in the second layer": {"search": "PET-MAD relaxed 185 starts, of which 0 left the phase, and r²SCAN+rVV10 relaxed 3. Of PET-MAD's starts, 11 came from the forms that like dopants or hosts take. The others ended +0.05 and +0.09 eV from this one.", "r²SCAN+rVV10_change_in_the_bonds_far_from_them_A": 0.0, "that_change_in_each_layer_from_the_top_A": [0.01, 0.01, 0.01, 0.0, 0.0, 0.0], "solution_energy_eV_per_Hf": {"r²SCAN+rVV10": -0.001, "r²SCAN": -0.007, "PBEsol": -0.002, "LDA": 0.007, "one-shot HSE06": -0.003, "methods_agree_on_the_sign": "too close to tell"}, "change_from_the_undoped_film_in_the_top's_vacuum_over_the_bottom's_eV": {"r²SCAN+rVV10": 0.02, "r²SCAN": 0.02, "PBEsol": 0.02, "LDA": 0.02}, "the_film's_own_edges_eV": {"r²SCAN+rVV10": {"top": {"ionisation_energy": 8.12, "electron_affinity": 3.86}, "bottom": {"ionisation_energy": 8.1, "electron_affinity": 3.84}, "gap": 4.26}, "one-shot HSE06": {"top": {"ionisation_energy": 8.87, "electron_affinity": 3.38}, "bottom": {"ionisation_energy": 8.85, "electron_affinity": 3.36}, "gap": 5.49}}, "r²SCAN+rVV10_sites": [{"what": "Hf", "depth_under_the_top_layer_A": 2.8, "coordination": 6.8, "bond_A": 2.125, "bader_charge_e": 2.64}]}, "in the middle": {"search": "PET-MAD relaxed 187 starts, of which 0 left the phase, and r²SCAN+rVV10 relaxed 1. Of PET-MAD's starts, 13 came from the forms that like dopants or hosts take.", "r²SCAN+rVV10_change_in_the_bonds_far_from_them_A": 0.0, "that_change_in_each_layer_from_the_top_A": [0.0, 0.0, 0.01, 0.01, 0.01, 0.0], "solution_energy_eV_per_Hf": {"r²SCAN+rVV10": 0.024, "r²SCAN": 0.018, "PBEsol": 0.02, "LDA": 0.036, "one-shot HSE06": 0.02, "methods_agree_on_the_sign": "too close to tell"}, "change_from_the_undoped_film_in_the_top's_vacuum_over_the_bottom's_eV": {"r²SCAN+rVV10": -0.01, "r²SCAN": -0.01, "PBEsol": -0.01, "LDA": -0.01}, "the_film's_own_edges_eV": {"r²SCAN+rVV10": {"top": {"ionisation_energy": 8.1, "electron_affinity": 3.82}, "bottom": {"ionisation_energy": 8.11, "electron_affinity": 3.83}, "gap": 4.28}, "one-shot HSE06": {"top": {"ionisation_energy": 8.85, "electron_affinity": 3.34}, "bottom": {"ionisation_energy": 8.86, "electron_affinity": 3.35}, "gap": 5.52}}, "r²SCAN+rVV10_sites": [{"what": "Hf", "depth_under_the_top_layer_A": 7.66, "coordination": 6.8, "bond_A": 2.137, "bader_charge_e": 2.66}]}}, "r²SCAN+rVV10_structure_with_the_dopants_in_the_second_layer": {"cell_A": [[10.259, 0.0, 0.0], [0.0, 5.234, 0.0], [0.0, 0.0, 29.3]], "fractional_positions": {"O": "0.6989 0.7117 0.7610; 0.9294 0.1639 0.7601; 0.2090 0.1638 0.7593; 0.4970 0.2146 0.7541; 0.9467 0.6577 0.7067; 0.4399 0.7122 0.7050; 0.7236 0.2319 0.6880; 0.2187 0.3032 0.6770; 0.2221 0.8157 0.6732; 0.7104 0.7376 0.6695; 0.9801 0.2086 0.6667; 0.4771 0.2623 0.6634; 0.9802 0.7756 0.6133; 0.4777 0.7933 0.6116; 0.7766 0.2472 0.5973; 0.2783 0.2583 0.5926; 0.2380 0.7543 0.5846; 0.7425 0.7438 0.5830; 0.0367 0.2146 0.5707; 0.5437 0.2070 0.5696; 0.0159 0.7044 0.5222; 0.5162 0.7045 0.5215; 0.8186 0.2452 0.5067; 0.3202 0.2464 0.5043; 0.2804 0.7532 0.4958; 0.7822 0.7539 0.4934; 0.0843 0.2943 0.4787; 0.5847 0.2943 0.4779; 0.0570 0.7917 0.4304; 0.5645 0.7837 0.4295; 0.8588 0.2546 0.4171; 0.3614 0.2470 0.4156; 0.3217 0.7404 0.4075; 0.8239 0.7516 0.4026; 0.1225 0.2056 0.3885; 0.6215 0.2249 0.3869; 0.1234 0.7361 0.3365; 0.6218 0.7901 0.3325; 0.8898 0.2601 0.3304; 0.3770 0.1824 0.3267; 0.3816 0.6922 0.3224; 0.8774 0.7658 0.3119; 0.1594 0.2840 0.2951; 0.6531 0.3390 0.2932; 0.1043 0.7810 0.2456; 0.3926 0.8386 0.2405; 0.6722 0.8320 0.2394; 0.9011 0.2851 0.2390", "Zr": "0.0639 0.3466 0.7268; 0.8155 0.9289 0.7261; 0.5906 0.4827 0.7220; 0.3506 0.0670 0.7176; 0.8599 0.5174 0.6421; 0.3432 0.5581 0.6419; 0.6248 0.0401 0.6302; 0.8897 0.9535 0.5519; 0.3909 0.9625 0.5515; 0.6690 0.4590 0.5391; 0.1689 0.4577 0.5385; 0.4317 0.5417 0.4616; 0.9316 0.5398 0.4610; 0.2097 0.0370 0.4487; 0.7112 0.0458 0.4482; 0.4707 0.9561 0.3722; 0.9759 0.9585 0.3699; 0.2565 0.4413 0.3582; 0.7414 0.4816 0.3577; 0.2498 0.9308 0.2821; 0.0097 0.5144 0.2778; 0.7845 0.0678 0.2739; 0.5370 0.6512 0.2726", "Hf": "0.1301 0.0426 0.6275"}}, "run_times": ["a crystal's r²SCAN+rVV10 relaxation in VASP, with steps from PET-MAD, 11 runs (12 to 24 atoms): 274 to 1,537 s each on 16 vCPUs (AMD EPYC, Intel Xeon).", "a search of the faces with the learned potential PET-MAD, 4 runs (36 to 72 atoms): 185 to 308 s each on 16 vCPUs (AMD EPYC, Intel Xeon).", "a film's r²SCAN+rVV10 relaxation in VASP, with steps from PET-MAD, 11 runs (36 to 72 atoms): 556 to 1,721 s each on 16 vCPUs (AMD EPYC, Intel Xeon).", "a crystal's r²SCAN+rVV10 relaxation in VASP, with steps from PET-MAD, 2 runs (12 atoms): 330 to 446 s each on 8 vCPUs (Intel Xeon).", "a search of the dopants' sites with the learned potential PET-MAD, 6 runs (72 atoms): 97 to 147 s each on 32 vCPUs (AMD EPYC, Intel Xeon).", "a search of the dopants' sites with the learned potential PET-MAD, 9 runs (72 atoms): 36 to 119 s each on 8 vCPUs (AMD EPYC, Intel Xeon).", "a film's single points in VASP, in r²SCAN+rVV10, r²SCAN, PBEsol and the LDA, with Bader's charges by critic2, 4 runs (72 atoms): 1,447 to 1,883 s each on 16 vCPUs (AMD EPYC).", "a film's one-shot HSE06 single point in VASP, after one in r²SCAN+rVV10, 4 runs (72 atoms): 994 to 1,353 s each on 16 vCPUs (AMD EPYC, Intel Xeon).", "a crystal's single points in VASP, in r²SCAN+rVV10, r²SCAN, PBEsol and the LDA, with Bader's charges by critic2 (24 atoms): 558 s on 8 vCPUs (AMD EPYC).", "a crystal's one-shot HSE06 single point in VASP, after one in r²SCAN+rVV10 (24 atoms): 138 s on 16 vCPUs (AMD EPYC).", "a crystal's single points in VASP, in r²SCAN+rVV10, r²SCAN, PBEsol and the LDA, with Bader's charges by critic2, 2 runs (12 atoms): 176 to 179 s each on 16 vCPUs (AMD EPYC).", "a crystal's one-shot HSE06 single point in VASP, after one in r²SCAN+rVV10, 2 runs (12 atoms): 135 to 197 s each on 8 vCPUs (AMD EPYC)."]}